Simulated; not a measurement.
{"formula": "Tl2SnS3", "space_group": "C2/m", "property": "Mössbauer parameters", "of": {"nucleus": "119Sn"}, "method": {"name": "r²SCAN+rVV10", "program": "dft", "known_error": "In our tests its isomer shifts missed 27 measured ones by 0.12 mm/s on average, and its splittings were typically a quarter off, and too large for tin(II)."}, "notes": ["The parameters are for atoms at rest. Velocities are for the γ ray of 23.87 keV. The splitting has the sign of eQVzz, for the excited level's tabulated quadrupole moment Q of −132 mb (Stone, IAEA, INDC(NDS)-0833, 2021).", "The isomer shift is against CaSnO₃ or SnO₂, from the density at the nucleus by a straight line that is fitted to the measured shifts of 27 sites. How well it ranks similar crystals hasn't been tested.", "Spin–orbit coupling is left out, which can move the gradients at and beside Tl and Sn. In our tests it moved some heavy elements' by next to nothing, and Bi's in Bi₂Se₃ by over half.", "Where the asymmetry is near 1, the signs and Vzz's axis say little.", "The remaining notes are on the crystal's structure and ground state.", "A real form can lie above another if it is made at high pressure or temperature. DFT can also misrank two forms, as r²SCAN puts rutile above anatase, and hcp Co above bcc.", "Without spin–orbit coupling, a narrow gap in r²SCAN+rVV10 of a compound of Sb, Te, Hg or Tl can be too wide as well as too narrow.", "With spin–orbit coupling a gap in r²SCAN+rVV10 is usually too narrow, so it needn't be nearer the real one than the gap without."], "caution": "The crystal's structure or ground state is in some doubt; see the notes after the results.", "values": {"sites": {"Sn": {"isomer_shift_mm_per_s": 1.35, "quadrupole_splitting_mm_per_s": 0.71, "Vzz_1e21_V_per_m2": -7.47, "asymmetry": 0.95, "Vzz_axis": "along c"}}}, "structure": {"cell": {"a": 22.97, "b": 3.851, "c": 7.376, "beta": 93.69}, "sites": [["Tl", "4i", 0.0076, 0, 0.2535], ["Tl", "4i", 0.1614, 0, 0.7854], ["Sn", "4i", 0.3496, 0, 0.7224], ["S", "4i", 0.2172, 0, 0.2815], ["S", "4i", 0.4099, 0, 0.4742], ["S", "4i", 0.4139, 0, 0.9874]], "relaxed_in": "r²SCAN+rVV10", "starting_structure": "a measured one from the Crystallography Open Database"}, "ground_state": {"method": "r²SCAN+rVV10", "program": "dft", "energy_above_hull_meV_per_atom": 18, "magnetic_order": "none"}, "notes_on_the_results": {"notes": ["By Löwdin's projections, Sn's valence shell holds 1.16 s and 1.97 p electrons, of which the p orbital along the axis of Vzz holds 0.67 electrons, and the two across it 0.65 each on average. These counts move charge from anions to cations, so they compare only between sites with like neighbours, and to about 0.03 electron. In our tests an imbalance of under 0.2 electron followed the gradient poorly. In a few test crystals an s electron was worth about +3.6 mm/s of shift, and a p electron −0.4.", "The remaining notes are on the crystal's structure and ground state.", "The crystal lies 18 meV per atom above another structure of this formula, one from our own calculations in space group Pnma."]}, "run_times": {"this_property": ["r²SCAN+rVV10 single point with electric field gradients (12 atoms, 120 k-points): 13 s on 16 vCPUs (AMD EPYC).", "r²SCAN+rVV10 single point (12 atoms, 120 k-points): 14 s on 16 vCPUs (AMD EPYC).", "Together these used 7.2 vCPU-minutes."]}}